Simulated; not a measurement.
{"formula": "Bi4Te3", "space_group": "R-3m", "property": "band gap", "method": {"name": "HSE06, without phonons or spin–orbit coupling, but for the values that name the coupling", "program": "dft", "known_error": "In our tests HSE06 closed several narrow gaps, of up to 0.3 eV, and an optical one of 0.75 eV. A zero can also be false where the real crystal has a lower symmetry."}, "notes": ["The calculation keeps the crystal's symmetry, so it could miss a gap that needs orbitals or charges to order, or atoms to pair.", "The remaining notes are on the crystal's structure and ground state.", "A crystal with this formula and space group has been made, but this one began from another, predicted structure, and needn't have the same arrangement of atoms."], "caution": "The crystal's structure or ground state is in some doubt; see the notes after the results.", "values": {"band_gap_eV": 0.0, "band_gap_with_spin_orbit_eV": 0.0}, "structure": {"cell": {"a": 4.438, "c": 86.338}, "sites": [["Bi", "6c", 0, 0, 0.0339], ["Bi", "6c", 0, 0, 0.2497], ["Bi", "6c", 0, 0, 0.3186], ["Bi", "6c", 0, 0, 0.4635], ["Te", "6c", 0, 0, 0.1067], ["Te", "6c", 0, 0, 0.1836], ["Te", "6c", 0, 0, 0.3972]], "relaxed_in": "r²SCAN+rVV10", "starting_structure": "a guess, made by putting other elements into another crystal's structure, and relaxing or resizing it with learned potentials"}, "ground_state": {"method": "r²SCAN+rVV10", "program": "dft", "energy_above_hull_meV_per_atom": 9, "band_gap_eV": 0.0, "band_gap_with_spin_orbit_eV": 0.0, "magnetic_order": "none"}, "notes_on_the_results": {"notes": ["The valence and conduction bands overlap, by at least 0.11 eV.", "When HSE06 is made self-consistent with spin–orbit coupling, any gap is still under 0.05 eV.", "The remaining notes are on the crystal's structure and ground state.", "The crystal lies 9 meV per atom above another structure of this formula, a measured one (COD 9011203) in space group R-3m too but with its atoms arranged differently.", "The ground state's bands, in r²SCAN+rVV10, touch or overlap only slightly, and that functional can close a real gap.", "Spin–orbit coupling takes the ground state's density of states at the Fermi level from 0.04 to 0.07 per eV per atom."]}, "run_times": {"this_property": ["HSE06 single point with band energies (14 atoms, 49 k-points, bands at 6 k-points): 80 s on 16 vCPUs (AMD EPYC).", "HSE06+SOC single point with band energies (14 atoms, 49 k-points, bands at 3 k-points): 20 min on 8 vCPUs (AMD EPYC).", "Together these used 3.1 vCPU-hours."]}}